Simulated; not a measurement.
{"formula": "SrCaNF", "space_group": "R3m", "property": "effective masses", "method": {"name": "r²SCAN without spin–orbit coupling or phonons, as the bare bands' conductivity masses, averaged over each edge's carriers at 300 K", "program": "The DFT code and BoltzTraP2 26.3.1", "known_error": "We have no test on bands as narrow as its holes', whose masses depend strongly on the functional, and whose real carriers often hop as small polarons, while in our tests the electrons' masses of 12 semiconductors were 8% off HSE06's."}, "notes": ["A carrier's mass is the harmonic mean over directions.", "The distance to the next band is the least at one k-point, among the states within 0.1 eV of the edge.", "Values are capped at 50 mₑ. A heavier mass is only rough, and the interpolation's noise can make it far too light.", "Coordinates of k are in the reciprocal axes of the conventional cell.", "The remaining notes are on the crystal's structure and ground state.", "The gap in r²SCAN is typically 20 to 30% too narrow, by our tests."], "caution": "Some of these results are doubtful; see the notes after them.", "values": {"electron_mass_mₑ": 0.41, "electron_masses_by_direction_mₑ": {"in the ab plane": 0.38, "along c": 0.5}, "electron_density_of_states_mass_mₑ": 0.4, "effective_density_of_conduction_states_at_300_K_per_cm3": 6.4e+18, "conduction_bottom_at": "Γ", "distance_to_the_next_conduction_band_eV": 2.08, "hole_mass_mₑ": 5.8, "hole_masses_by_direction_mₑ": {"in the ab plane": 3.9, "along c": "over 50"}, "hole_density_of_states_mass_mₑ": 32, "effective_density_of_valence_states_at_300_K_per_cm3": 4.6e+21, "valence_top_at": "near k = (0.33, 0, 0)", "distance_to_the_next_valence_band_eV": 0.0}, "structure": {"cell": {"a": 3.575, "c": 18.539}, "sites": [["Sr", "3a", 0, 0, 0], ["Ca", "3a", 0, 0, 0.1896], ["N", "3a", 0, 0, 0.5899], ["F", "3a", 0, 0, 0.7687]], "relaxed_in": "r²SCAN", "starting_structure": "a calculated one from the Alexandria database"}, "ground_state": {"method": "r²SCAN", "program": "dft", "energy_above_hull_meV_per_atom": 72, "magnetic_order": "none"}, "notes_on_the_results": {"notes": ["Holes, whose edge lies at a point near k = (0.33, 0, 0): 3.93 mₑ in the ab plane and 140 along c, with a harmonic mean of 5.81. Their density-of-states mass, with all bands and valleys, is 32.4 mₑ. At the edge's own wavevector, the next band lies 0.42 eV lower. Among the states within 0.1 eV of the edge, that vertical distance falls to zero.", "HSE06 puts the valence top near k = (0.29, 0, 0.5), so the holes' masses may differ from these."]}, "run_times": {"this_property": ["r²SCAN single point with band energies, 6 runs (4 atoms, 196 k-points): from 4 s (bands at 1 k-point) to 11 s (bands at 320 k-points) on 4 vCPUs (AMD EPYC), summing to 50 s.", "BoltzTraP2, band interpolation and Boltzmann transport (4 atoms, 3 bands, 487 irreducible k-points): 9 s on 4 vCPUs (AMD EPYC).", "Together these used 3.9 vCPU-minutes."]}}